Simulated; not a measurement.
{"formula": "C17H15NO3", "space_group": "P-1", "property": "electric field gradients and quadrupole couplings", "method": {"name": "r²SCAN+rVV10", "program": "dft", "known_error": "In our tests on 74 crystals, 83 quadrupole couplings of various elements lay typically 10% from the measured ones, and within 25% four times in five, though small ones can be far off."}, "notes": ["The gradients are for atoms at rest. Vzz is the tensor's principal value of largest size. A coupling is the size of eQVzz/h, for the isotope's tabulated quadrupole moment Q (Stone, IAEA, INDC(NDS)-0833, 2021). A site's number counts its element's sites in the structure's order.", "Our tests had no ²H, and no ¹⁴N in a molecule. Where water or a CH₃, NH₃ or NH₄ group turns, a measured coupling is an average, and can be far smaller.", "The remaining notes are on the crystal's structure and ground state.", "In a crystal of molecules, the gap in r²SCAN+rVV10 was typically 35 to 45% narrower than by G₀W₀ in our tests."], "caution": "Some of these results are doubtful; see the notes after them.", "structure": {"cell": {"a": 7.182, "b": 8.894, "c": 11.422, "alpha": 88.33, "beta": 77.23, "gamma": 68.39}, "sites": [["C", "2i", 0.0403, 0.1692, 0.1869], ["C", "2i", 0.0822, 0.6169, 0.2135], ["C", "2i", 0.1668, 0.0419, 0.0874], ["C", "2i", 0.1235, 0.5817, 0.0901], ["C", "2i", 0.2121, 0.511, 0.2789], ["C", "2i", 0.2447, 1.0008, 0.4678], ["C", "2i", 0.3082, 0.1279, 0.4335], ["C", "2i", 0.3398, 0.3758, 0.4364], ["C", "2i", 0.3003, 0.7226, 0.6991], ["C", "2i", 0.2895, 0.4463, 0.0332], ["C", "2i", 0.3375, 0.8585, 0.3944], ["C", "2i", 0.3784, 0.3741, 0.2221], ["C", "2i", 0.4449, 0.0268, 0.74], ["C", "2i", 0.4192, 0.3411, 0.0997], ["C", "2i", 0.4619, 0.1158, 0.3317], ["C", "2i", 0.4831, 0.2786, 0.3181], ["C", "2i", 0.5084, 0.1558, 0.7079], ["H", "2i", 0.0487, 0.279, 0.742], ["H", "2i", 0.0362, 0.29, 0.1632], ["H", "2i", 0.0958, 0.1412, 0.2694], ["H", "2i", 0.0812, 0.5965, 0.4589], ["H", "2i", 0.0229, 0.661, 0.0373], ["H", "2i", 0.1071, 0.0689, 0.0061], ["H", "2i", 0.1702, 0.9223, 0.1144], ["H", "2i", 0.1266, 0.0132, 0.5485], ["H", "2i", 0.3243, 0.0383, 0.067], ["H", "2i", 0.325, 0.0375, 0.8194], ["H", "2i", 0.2912, 0.7565, 0.4182], ["H", "2i", 0.4177, 0.3962, 0.5022], ["H", "2i", 0.3196, 0.4241, 0.9368], ["H", "2i", 0.4359, 0.2692, 0.7618], ["H", "2i", 0.4501, 0.7638, 0.9439], ["O", "2i", 0.1696, 0.827, 0.7885], ["O", "2i", 0.2257, 0.2748, 0.4942], ["O", "2i", 0.2533, 0.6363, 0.6409], ["N", "2i", 0.2067, 0.5218, 0.4]], "relaxed_in": "r²SCAN+rVV10", "starting_structure": "a measured one from the Crystallography Open Database"}, "values": {"sites": {"C1": {"Vzz_1e21_V_per_m2": 5.16, "asymmetry": 0.13}, "C2": {"Vzz_1e21_V_per_m2": 1.82, "asymmetry": 0.29}, "C3": {"Vzz_1e21_V_per_m2": 0.59, "asymmetry": 0.1}, "C4": {"Vzz_1e21_V_per_m2": 2.93, "asymmetry": 0.15}, "C5": {"Vzz_1e21_V_per_m2": -2.94, "asymmetry": 0.62}, "C6": {"Vzz_1e21_V_per_m2": 1.91, "asymmetry": 0.29}, "C7": {"Vzz_1e21_V_per_m2": -3.62, "asymmetry": 0.17}, "C8": {"Vzz_1e21_V_per_m2": 3.91, "asymmetry": 0.93}, "C9": {"Vzz_1e21_V_per_m2": 3.38, "asymmetry": 0.95}, "C10": {"Vzz_1e21_V_per_m2": 2.03, "asymmetry": 0.18}, "C11": {"Vzz_1e21_V_per_m2": 3.12, "asymmetry": 0.11}, "C12": {"Vzz_1e21_V_per_m2": -1.73, "asymmetry": 0.32}, "C13": {"Vzz_1e21_V_per_m2": 2.68, "asymmetry": 0.16}, "C14": {"Vzz_1e21_V_per_m2": 2.73, "asymmetry": 0.11}, "C15": {"Vzz_1e21_V_per_m2": -1.69, "asymmetry": 0.6}, "C16": {"Vzz_1e21_V_per_m2": -0.25, "asymmetry": 0.47}, "C17": {"Vzz_1e21_V_per_m2": 2.31, "asymmetry": 0.16}, "H1": {"Vzz_1e21_V_per_m2": 2.88, "asymmetry": 0.08, "isotope": "2H", "quadrupole_coupling_size_MHz": 0.199, "highest_NQR_line_MHz": 0.153}, "H2": {"Vzz_1e21_V_per_m2": 2.66, "asymmetry": 0.08, "isotope": "2H", "quadrupole_coupling_size_MHz": 0.184, "highest_NQR_line_MHz": 0.141}, "H3": {"Vzz_1e21_V_per_m2": 2.69, "asymmetry": 0.09, "isotope": "2H", "quadrupole_coupling_size_MHz": 0.186, "highest_NQR_line_MHz": 0.143}, "H4": {"Vzz_1e21_V_per_m2": 3.47, "asymmetry": 0.17, "isotope": "2H", "quadrupole_coupling_size_MHz": 0.24, "highest_NQR_line_MHz": 0.19}, "H5": {"Vzz_1e21_V_per_m2": 2.91, "asymmetry": 0.06, "isotope": "2H", "quadrupole_coupling_size_MHz": 0.201, "highest_NQR_line_MHz": 0.154}, "H6": {"Vzz_1e21_V_per_m2": 2.82, "asymmetry": 0.02, "isotope": "2H", "quadrupole_coupling_size_MHz": 0.195, "highest_NQR_line_MHz": 0.147}, "H7": {"Vzz_1e21_V_per_m2": 2.76, "asymmetry": 0.03, "isotope": "2H", "quadrupole_coupling_size_MHz": 0.191, "highest_NQR_line_MHz": 0.144}, "H8": {"Vzz_1e21_V_per_m2": 2.89, "asymmetry": 0.07, "isotope": "2H", "quadrupole_coupling_size_MHz": 0.2, "highest_NQR_line_MHz": 0.153}, "H9": {"Vzz_1e21_V_per_m2": 2.83, "asymmetry": 0.03, "isotope": "2H", "quadrupole_coupling_size_MHz": 0.195, "highest_NQR_line_MHz": 0.148}, "H10": {"Vzz_1e21_V_per_m2": 2.91, "asymmetry": 0.05, "isotope": "2H", "quadrupole_coupling_size_MHz": 0.201, "highest_NQR_line_MHz": 0.154}, "H11": {"Vzz_1e21_V_per_m2": 2.79, "asymmetry": 0.05, "isotope": "2H", "quadrupole_coupling_size_MHz": 0.193, "highest_NQR_line_MHz": 0.147}, "H12": {"Vzz_1e21_V_per_m2": 2.68, "asymmetry": 0.04, "isotope": "2H", "quadrupole_coupling_size_MHz": 0.185, "highest_NQR_line_MHz": 0.141}, "H13": {"Vzz_1e21_V_per_m2": 2.96, "asymmetry": 0.08, "isotope": "2H", "quadrupole_coupling_size_MHz": 0.204, "highest_NQR_line_MHz": 0.157}, "H14": {"Vzz_1e21_V_per_m2": 2.94, "asymmetry": 0.08, "isotope": "2H", "quadrupole_coupling_size_MHz": 0.203, "highest_NQR_line_MHz": 0.156}, "H15": {"Vzz_1e21_V_per_m2": 2.9, "asymmetry": 0.06, "isotope": "2H", "quadrupole_coupling_size_MHz": 0.2, "highest_NQR_line_MHz": 0.153}, "O1": {"Vzz_1e21_V_per_m2": 14.9, "asymmetry": 0.39, "isotope": "17O", "quadrupole_coupling_size_MHz": 9.21, "highest_NQR_line_MHz": 2.68}, "O2": {"Vzz_1e21_V_per_m2": 15.9, "asymmetry": 0.89, "isotope": "17O", "quadrupole_coupling_size_MHz": 9.83, "highest_NQR_line_MHz": 2.65}, "O3": {"Vzz_1e21_V_per_m2": -15.0, "asymmetry": 0.04, "isotope": "17O", "quadrupole_coupling_size_MHz": 9.29, "highest_NQR_line_MHz": 2.79}, "N": {"Vzz_1e21_V_per_m2": -9.9, "asymmetry": 0.23, "Vzz_axis": "at 80° to the line to its nearest atom, an H", "isotope": "14N", "quadrupole_coupling_size_MHz": 4.89, "highest_NQR_line_MHz": 3.95}}}, "ground_state": {"method": "r²SCAN+rVV10", "program": "dft", "energy_above_hull_meV_per_atom": 195, "magnetic_order": "none"}, "notes_on_the_results": {"notes": ["By Löwdin's projections, N's p orbital along the axis of Vzz holds 1.68 electrons, and the two across it 1.21 each on average. These counts move charge from anions to cations, so they compare only between sites with like neighbours, and to about 0.03 electron. In our tests such counts followed large changes of a gradient, but not always those of about 10%.", "Where the asymmetry is near 1, Vzz's sign and axis say little.", "The remaining notes are on the crystal's structure and ground state.", "The crystal's relaxation moved far from the starting structure.", "Its volume ends 5% smaller than in the measured structure from which it began. The calculation leaves out thermal and zero-point expansion."]}, "run_times": {"this_property": ["r²SCAN+rVV10 single point with electric field gradients (72 atoms, 72 k-points): 34 s on 16 vCPUs (Intel Xeon).", "r²SCAN+rVV10 single point (72 atoms, 72 k-points): 52 s on 16 vCPUs (Intel Xeon).", "Together these used 23 vCPU-minutes."]}}